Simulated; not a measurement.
{"formula": "NbAsO4", "space_group": "Pna2_1", "property": "elastic stiffness", "method": {"name": "r²SCAN, from the stresses under strains of about 1% with the atoms relaxed, at 0 K", "program": "dft", "known_error": "In our tests of r²SCAN on semiconductors and insulators without moments, the bulk modulus was typically 6% from the measured one (167 crystals), and the shear modulus 4%, mostly too high (57)."}, "notes": ["The constants are the independent ones, in Voigt's notation, with x along a and y in the plane of a and b.", "The first three moduli are a polycrystal's, as Hill's means of Reuss's and Voigt's bounds, and they give the sound speeds and the Debye temperature. The hydrostatic bulk modulus is a single crystal's, in the limit of zero pressure. The minimum conductivity is Cahill's estimate of what vibrations alone would carry in the same solid fully disordered, at high temperature, and isn't the crystal's.", "An elastically stable crystal can still have unstable vibrations.", "The remaining notes are on the crystal's structure and ground state.", "In a wide-gap oxide of Ti, V, Nb, Ta, Mo or W, the gap in r²SCAN is typically 0 to 15% below the measured edge of absorption, by our tests."], "structure": {"cell": {"a": 5.477, "b": 4.931, "c": 11.917}, "sites": [["Nb", "4a", 0.1024, 0.0183, 0], ["As", "4a", 0.0766, 0.4097, 0.2519], ["O", "4a", 0.0895, 0.708, 0.4363], ["O", "4a", 0.1422, 0.2236, 0.5329], ["O", "4a", 0.1388, 0.8235, 0.8294], ["O", "4a", 0.1524, 0.1652, 0.1487]], "relaxed_in": "r²SCAN", "starting_structure": "a calculated one from the Materials Project"}, "values": {"bulk_modulus_GPa": 65.7, "shear_modulus_GPa": 42.5, "young_modulus_GPa": 105, "poisson_ratio": 0.23, "elastically_stable": true, "elastic_constants_GPa": {"C11": 164, "C12": 26.1, "C13": 27.7, "C22": 107, "C23": 29.4, "C33": 164, "C44": 41.2, "C55": 42.7, "C66": 23.9}, "density_g_per_cm3": 4.78, "hydrostatic_bulk_modulus_GPa": 64.5, "bulk_modulus_bounds_GPa": [64.5, 66.8], "shear_modulus_bounds_GPa": [39.9, 45.0], "universal_anisotropy_index": 0.68, "bulk_over_shear_modulus": 1.55, "young_moduli_along_x_y_z_GPa": [155, 99.4, 153], "linear_compressibilities_along_x_y_z_per_TPa": [4.27, 7.14, 4.1], "longitudinal_sound_speed_km_per_s": 5.06, "transverse_sound_speed_km_per_s": 2.98, "mean_sound_speed_km_per_s": 3.3, "debye_temperature_K": 414, "minimum_lattice_thermal_conductivity_W_per_m_K": 1.1}, "ground_state": {"method": "r²SCAN", "program": "dft", "energy_above_hull_meV_per_atom": 32, "magnetic_order": "none"}, "notes_on_the_results": {"notes": ["The remaining notes are on the crystal's structure and ground state.", "Another structure of this formula, one built by analogy with a form of BiNbO₄, in space group P-1, lies 13 meV per atom below the crystal."]}, "run_times": {"this_property": ["r²SCAN relaxation in a fixed cell for the elastic constants, 7 runs (24 atoms, 60 k-points): from 19 s to 73 s (both of those: 8 steps) on 16 vCPUs, summing to 3.8 min."]}}